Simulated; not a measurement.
{"formula": "Li2CaGeO4", "space_group": "I-42m", "property": "point defect", "of": {"defect": "F on O's site"}, "method": {"name": "HSE06 supercell at one k-point, with the atoms held where r²SCAN left them after a search in PBEsol, and corrected for its size", "program": "VASP 6.6.1, with our DFT code for the band gap and the permittivities, and pydefect 0.10.1 for the correction"}, "notes": ["Charges from +1 to −1 were calculated, in a supercell of 64 atoms whose images lie 9.8 Å apart. There, at one mean-value k-point, away from Γ, VASP relaxed twelve defect structures with PBEsol, and then, with r²SCAN, the best at each charge that the defect held. A relaxation stops, often at its first step in the second functional, once it is predicted to gain under 4 meV more in the first or 8 meV in the second, and that gain is counted. One that runs out of steps may have up to 50 meV left. The size correction (after Kumagai and Oba) uses a static permittivity of 8.2 to 12.1 by axis.", "Only the nearest neighbours are listed, so longer bonds may be left out.", "The remaining notes are on the crystal's structure and ground state.", "The gap in r²SCAN is typically 20 to 30% too narrow, by our tests."], "caution": "Some of these results are doubtful; see the notes after them.", "values": {"host_band_gap_eV": 6.17, "stable_charges": [1, -1], "transition_levels": [{"charges": "+1/-1", "above_valence_band_eV": 4.56, "below_conduction_band_eV": 1.61}]}, "structure": {"cell": {"a": 5.124, "c": 6.583}, "sites": [["Li", "4d", 0, 0.5, 0.25], ["Ca", "2a", 0, 0, 0], ["Ge", "2b", 0, 0, 0.5], ["O", "8i", 0.2019, 0.2019, 0.3508]], "relaxed_in": "r²SCAN", "starting_structure": "a measured one from the Crystallography Open Database"}, "ground_state": {"method": "r²SCAN", "program": "our DFT code", "energy_above_hull_meV_per_atom": 0, "magnetic_order": "none"}, "notes_on_the_results": {"notes": ["VASP then ran HSE06 on three of the defect's structures and on the perfect cell, with the atoms held. Those are the states that were stable in r²SCAN or might become so, and the hybrid hasn't tested any other charge. The valence-band top is the perfect cell's highest level, moved by r²SCAN's step from its k-point to the true top, and the gap of 6.2 eV is HSE06's by our DFT code.", "As the Fermi level rises through the gap, the defect's charge goes from +1 to −1. (+1/−1) lies 4.56 eV above the valence-band top and 1.61 eV below the conduction-band bottom. It takes more than one electron at once (negative U), and there the charge 0 lies 0.30 eV higher.", "Counting from the valence-band top, the study from r²SCAN's energies, in the same gap, has (+1/−1) at 4.49 eV.", "At a charge of +1, it has 1 Ge at 1.91 Å, 2 Li at 2.06 Å and 1 Ca at 2.50 Å, where O had 1 Ge at 1.76 Å, 2 Li at 1.96 Å and 1 Ca at 2.37 Å. At a charge of −1, it has 2 Li at 1.89 Å, 2 Ge at 2.17 to 2.66 Å and 2 Ca at 2.24 to 2.71 Å, where O had 1 Ge at 1.76 Å, 2 Li at 1.96 Å and 1 Ca at 2.37 Å, and lies 1.1 Å off the site.", "HSE06 often makes so wide a gap too narrow, by a few tenths of an eV or, in the widest, by over 2 eV, so levels may lie further from one edge or both than is given, and one just inside the true gap may be missed."], "on_the_method": {"known_error": "Twenty donors' levels were 0.13 eV from measured ones on average, but the eight deeper than 0.1 eV were 0.3 off and the worst 1.2."}}, "run_times": {"this_property": ["Our DFT code, r²SCAN single point (8 atoms, 5×5×5 k-mesh): 5 s on 4 vCPUs (AMD EPYC).", "Our DFT code, HSE06 single point with band energies (8 atoms, 75 k-points, bands at 3 k-points): 18 s on 16 vCPUs (AMD EPYC).", "Our DFT code, r²SCAN single point with band energies (8 atoms, 6×6×6 k-mesh, bands at 4 k-points): 7 s on 4 vCPUs (AMD EPYC).", "Our DFT code, r²SCAN DFPT Γ-point phonons, permittivity and Born charges with their ground state (8 atoms, 5×5×5 k-mesh, further k-points of its own for the field's response): 22 s on 4 vCPUs (AMD EPYC).", "pydefect, finite-size charge corrections, 13 runs: 2 s each on 4 vCPUs, summing to 26 s.", "Its runs, timed or not, include those on the perfect crystal, and the semilocal search for the defect's structures."]}}